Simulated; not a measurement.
{"formula": "NbNi9Sn2", "space_group": "P4/mmm", "property": "optical response and colour of a metal", "method": {"name": "r²SCAN", "program": "dft", "known_error": "In our tests on 21 metals, its reflectance near 633 nm missed the measured one by 4 percentage points in the median, but by 19 to 28 in copper, TiN and AuAl₂, and in an earlier test by 38 in VN."}, "notes": ["The spectrum is that of independent particles, without local fields or spin–orbit coupling. The free electrons' damping isn't calculated, but taken as 0.1 eV. The transitions between bands are smeared by 0.1 eV, and their lifetimes, which would smooth peaks and dips, are left out.", "A reflectance is a flat surface's at normal incidence, and the colour is that of its mirror reflection in daylight. They and ε are means over polarisations. The film is free-standing and has that mean ε, and the sunlight is AM1.5G. The sphere is far smaller than the wavelength, and a value for a range is a mean over photon energy.", "The lowest plasmon is taken as the first energy at which ε₁ rises through zero with an ε₂ under 2, or under 5 if that zero is sharp. The strongest peak of energy loss can lie far higher. Over 8 eV ε₁ often grazes zero, so the plasmon can be many eV wide, and another zero could have counted. Its energy hasn't been tested against measurement."], "structure": {"cell": {"a": 3.679, "c": 10.972}, "sites": [["Nb", "1a", 0, 0, 0], ["Ni", "1c", 0.5, 0.5, 0], ["Ni", "2e", 0, 0.5, 0.5], ["Ni", "2h", 0.5, 0.5, 0.3305], ["Ni", "4i", 0, 0.5, 0.1601], ["Sn", "2g", 0, 0, 0.3329]], "relaxed_in": "r²SCAN", "starting_structure": "a calculated one, made by putting other elements into a structure from the Materials Project or the Crystallography Open Database and relaxing it with the learned potential PET-OMat"}, "values": {"unscreened_plasma_energy_of_free_electrons_eV": 2.03, "least_unscreened_plasma_energy_over_polarisations_eV": 1.32, "polarisation_of_plasmon_and_onset": "across c", "lowest_plasmon_eV": 16.31, "interband_onset_eV": null, "reflectance_percent": {"450 nm": 56, "550 nm": 59, "633 nm": 63, "650 nm": 64}, "permittivity_at_633_nm": {"ε1": -7.2, "ε2": 26}, "interband_ε2": {"0.5 eV": 46, "0.75 eV": 65, "1 eV": 67, "1.25 eV": 65, "1.5 eV": 44, "2 eV": 26, "3 eV": 16, "5 eV": 7.4}, "plasmonic_quality_−ε1/ε2_at_633_nm": 0.27, "colour_CIELAB": {"L*": 82, "a*": 3, "b*": 3, "C*": 5}, "sunlight_absorbed_by_an_opaque_piece_percent": 36, "daylight_through_a_10_nm_film_percent": 20, "width_of_hyperbolic_range_eV": 0.0, "absorption_of_a_small_sphere_in_water_um2_per_um3": {"400 to 700 nm": 14, "700 to 1350 nm": 2.9}, "mean_interband_ε2_from_800_to_2500_nm": 61}, "ground_state": {"method": "r²SCAN", "program": "dft", "energy_above_hull_meV_per_atom": 1, "magnetic_order": "none"}, "notes_on_the_results": {"notes": ["The free electrons' plasma energy is 2.03 eV (2.3 across c and 1.3 along c). The plasmon is given for light polarised across c, where the crystal conducts best. That polarisation's ε₁ first rises through zero at 0.25 eV, but with an ε₂ of 63 that is too damped to count as a plasmon. The lowest zero that is sharp, or has little loss, is the plasmon at 16.31 eV.", "Up to 8 eV, the mean ε₂ of the transitions between bands has a local peak of 70 at 1.1 eV. For light polarised across c, the ε₂ of the transitions between bands is already over 1 at 0.3 eV, the lowest energy that is looked at, so no onset is given. A clear window, in which it stays under 1 just above the plasmon, is looked for only where the plasmon lies under 5 eV.", "At 633 nm, depending on the polarisation, it reflects 66% across c and 58% along c, a contrast of 8 points.", "The absorption of a small sphere of it in water has no strong, clear peak between 0.5 and 5 eV, but rises to 66 μm² per μm³ by 5 eV. The sphere's plasmon needs ε₁ near −3.5 and a small ε₂.", "From 2.48 eV to 2.53 eV, ε₁ is negative for one polarisation and positive for another. But to count as hyperbolic it has to be larger in size than ε₂ in both, and no such range is 0.05 eV wide. Within that stretch it comes nearest at 2.52 eV, where ε is −3.7 + 19i across c and 0.17 + 20i along c."]}, "run_times": {"this_property": ["r²SCAN single point with independent-particle optics (12 atoms, 392 k-points, 203 bands, k·p interpolation between the k-points): 3.9 min on 4 vCPUs (AMD EPYC)."]}}